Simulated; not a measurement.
{"formula": "BiAl(BO3)2", "space_group": "C2", "property": "refractive index and optical absorption", "method": {"name": "r²SCAN by independent particles, moved to HSE06's gap, without excitons, local fields, phonons or spin–orbit coupling", "program": "dft", "known_error": "In our tests on 54 crystals with direct gaps over 1.2 eV, it missed the refractive index measured below the gap by 3% on average, while Abbe numbers were about a quarter too high, and absorption near the edge was often only half the measured."}, "notes": ["Local fields, which are strong in a molecule or a molecular ion, would lower the index most along its bonds, and can halve the birefringence. If p, d or f levels of Bi form a band edge, spin–orbit coupling mixes them, which can shrink the spread between polarisations.", "The onsets share the error of HSE06's gap. In our tests on 56 compounds of Tl, Pb or Bi, HSE06 without spin–orbit coupling missed the measured gap by 0.5 eV on average, and was usually too wide.", "Coordinates of k are in the reciprocal axes of the conventional cell.", "The remaining notes are on the crystal's structure and ground state.", "With spin–orbit coupling a gap in r²SCAN is usually too narrow, so it needn't be nearer the real one than the gap without."], "caution": "Some of these results are doubtful; see the notes after them.", "structure": {"cell": {"a": 7.521, "b": 5.416, "c": 6.883, "beta": 105.89}, "sites": [["Bi", "2a", 0, 0, 0], ["Al", "2b", 0, 0.7325, 0.5], ["B", "4c", 0.2474, 0.5785, 0.2807], ["O", "4c", 0.1011, 0.9245, 0.7102], ["O", "4c", 0.1571, 0.5525, 0.4228], ["O", "4c", 0.2059, 0.7332, 0.1169]], "relaxed_in": "r²SCAN", "starting_structure": "a calculated one, made by putting other elements into a structure from the Materials Project or the Crystallography Open Database and relaxing it with the learned potential PET-OMat"}, "values": {"refractive_index_at_long_wavelengths": 1.72, "electronic_permittivity": 2.96, "refractive_index_at_589_nm": 1.74, "refractive_index_at_589_nm_by_polarisation": {"along b": 1.7, "at 50° from c": 1.71, "at 34° from a": 1.81}, "birefringence_at_long_wavelengths": 0.104, "birefringence_at_589_nm": 0.11, "abbe_number": 41, "onset_of_direct_absorption_at_1_per_μm_eV": 6.03, "onset_above_band_gap_eV": 0.48, "onset_of_direct_absorption_at_10_per_μm_eV": 6.14, "direct_absorption_at_589_nm_per_μm": 0, "efficiency_of_an_ideal_solar_cell_0.5_μm_thick_by_direct_absorption_percent": 0.0}, "ground_state": {"method": "r²SCAN", "program": "dft", "energy_above_hull_meV_per_atom": 26, "magnetic_order": "none"}, "notes_on_the_results": {"notes": ["Every transition is moved up by 0.91 eV, which makes the least direct gap 6.03 eV, as in HSE06. The band gap in HSE06 is 5.55 eV, and without phonons nothing is absorbed between the two.", "The transition across r²SCAN's least direct gap, at the zone-boundary point k = (1, 0, 0), is allowed: its Kane energy 2|p|²/m is 1.51 eV, as a mean over polarisations.", "Some polarisation reaches 1 per μm at 6.03 eV, and at 6.23 eV all of them do, a spread of 0.21 eV. The first polarisation lies nearly perpendicular to the bc plane and the last along b, 90° apart.", "Up to 13 eV, the mean ε₂, smoothed by 0.1 eV, has peaks of 3.6 at 7.0 eV, 3.2 at 8.2 eV, 3.4 at 8.7 eV and 3.3 at 10.7 eV.", "Spin–orbit coupling, which is left out, narrows the least direct gap by 0.66 eV, and may move the onsets by as much.", "The remaining notes are on the crystal's structure and ground state.", "Without spin–orbit coupling, a wide gap in r²SCAN of an oxide of Bi is typically within about 10% of the measured edge of absorption."]}, "run_times": {"this_property": ["HSE06 single point with band energies (10 atoms, 48 k-points, bands at 4 k-points): 12 s on 16 vCPUs (AMD EPYC).", "r²SCAN single point with independent-particle optics, 2 runs (10 atoms, 128 k-points): 8 s (1 k-point for the optics, 20 empty bands) and 4.2 min (30 empty bands, k·p interpolation between the k-points) on 4 vCPUs.", "Together these used 21 vCPU-minutes."]}}